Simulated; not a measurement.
{"formula": "CsScP2Se4S3", "space_group": "C2", "property": "refractive index and optical absorption", "method": {"name": "r²SCAN+rVV10 by independent particles, moved to HSE06's gap, without excitons, local fields, phonons or spin–orbit coupling", "program": "dft", "known_error": "In our tests on 54 crystals with direct gaps over 1.2 eV, it missed the refractive index measured below the gap by 3% on average, while Abbe numbers were about a quarter too high, and absorption near the edge was often only half the measured."}, "notes": ["Local fields, which are strong in a molecule or a molecular ion, would lower the index most along its bonds, and can halve the birefringence.", "The onsets share the error of HSE06's gap. In our tests on 150 semiconductors to which it gave 1 to 4 eV, HSE06 missed the measured gap by 0.3 eV on average, and was up to about 1 eV too narrow in ionic ones.", "The remaining notes are on the crystal's structure and ground state.", "The gap in r²SCAN+rVV10 is typically 20 to 30% too narrow, by our tests."], "structure": {"cell": {"a": 9.029, "b": 10.075, "c": 6.777, "beta": 100.34}, "sites": [["Cs", "2a", 0, 0, 0], ["Sc", "2b", 0, 0.5911, 0.5], ["P", "4c", 0.1916, 0.244, 0.5836], ["Se", "4c", 0.1583, 0.6206, 0.203], ["Se", "4c", 0.208, 0.7679, 0.6833], ["S", "2b", 0, 0.1156, 0.5], ["S", "4c", 0.1345, 0.4048, 0.7312]], "relaxed_in": "r²SCAN+rVV10", "starting_structure": "a calculated one from the Open Quantum Materials Database"}, "values": {"refractive_index_at_long_wavelengths": 2.34, "electronic_permittivity": 5.46, "refractive_index_at_589_nm": 2.5, "refractive_index_at_589_nm_by_polarisation": {"along b": 2.44, "nearly perpendicular to the ab plane": 2.45, "at 4° from a": 2.62}, "birefringence_at_long_wavelengths": 0.113, "birefringence_at_589_nm": 0.176, "abbe_number": null, "onset_of_direct_absorption_at_1_per_μm_eV": 2.62, "onset_above_band_gap_eV": 0.15, "onset_of_direct_absorption_at_10_per_μm_eV": 3.21, "direct_absorption_at_589_nm_per_μm": 0, "efficiency_of_an_ideal_solar_cell_0.5_μm_thick_by_direct_absorption_percent": 9.9}, "ground_state": {"method": "r²SCAN+rVV10", "program": "dft", "energy_above_hull_meV_per_atom": 5, "magnetic_order": "none"}, "notes_on_the_results": {"notes": ["Every transition is moved up by 0.67 eV, which makes the least direct gap 2.50 eV, as in HSE06. The band gap in HSE06 is 2.47 eV, and without phonons nothing is absorbed between the two.", "The transition across r²SCAN+rVV10's least direct gap, at Γ, is weak: its Kane energy 2|p|²/m is 0.29 eV, as a mean over polarisations. The first transition at that point whose mean Kane energy is 1 eV or more lies 1.51 eV higher.", "Some polarisation reaches 1 per μm at 2.51 eV, and at 2.94 eV all of them do, a spread of 0.43 eV. The first polarisation lies perpendicular to the bc plane and the last along b, 90° apart.", "Up to 10 eV, the mean ε₂, smoothed by 0.1 eV, has peaks of 5.1 at 4.2 eV and 6.3 at 6.7 eV.", "The mean index rises by 0.1875 from 656 to 486 nm, for an Abbe number of 8.0, which doesn't count, since the crystal absorbs at or near those wavelengths.", "Sunlight (AM1.5G) offers 6.6 mA/cm² above the band gap of 2.47 eV, of which a film 500 nm thick on a mirror, with no reflection at its front, absorbs 5.0. With only the radiative loss of a perfect absorber with that gap, a film's efficiency would be 9.9%."]}, "run_times": {"this_property": ["HSE06 single point with band energies (11 atoms, 45 k-points, bands at 6 k-points): 46 s on 16 vCPUs (Intel Xeon).", "r²SCAN+rVV10 single point with independent-particle optics (11 atoms, 60 k-points, 116 bands, k·p interpolation between the k-points): 79 s on 4 vCPUs (Intel Xeon).", "r²SCAN+rVV10 single point with independent-particle optics (11 atoms, 60 k-points, 1 k-point for the optics, 26 empty bands): 36 s on 4 vCPUs (AMD EPYC).", "Together these used 20 vCPU-minutes."]}}